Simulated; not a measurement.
{"formula": "Ag2InBSe4", "space_group": "I-4", "property": "vacancy", "of": {"defect": "Ag vacancy", "site": ["Ag", "2c", 0, 0.5, 0.25], "charge": 0}, "method": {"name": "r²SCAN supercell, relaxed in a fixed cell", "program": "dft", "known_error": "In 25 pure metals the vacancy's energy was 0.3 eV from the measured one on average and up to 1.1 eV off, and five vacancies other than O's in compounds with a gap were 0.2 to 1.1 eV too low; no alloy or metallic compound was checked, and of magnetic compounds only two oxides, whose O vacancies were 0.3 and 0.9 eV too high."}, "notes": ["It is in a supercell of 64 atoms that repeats every 11.9 Å.", "In the compound the chemical potential of Ag is at most its element's, and wherever it is lower, the vacancy costs less by as much.", "This functional tends to spread holes that may really be localised, with a distortion and a deep level, and no starting structure was made to localise a single one.", "Only the neutral defect was calculated, though in a crystal with a gap a charged one may cost less.", "An element's sites are numbered in the order in which the structure lists them.", "The remaining notes are on the crystal's structure and ground state.", "r²SCAN puts Cu's and Ag's filled d levels too high, so such a compound's gap is typically 0.6 to 1.1 eV too narrow, and can close."], "caution": "Some of these results are doubtful; see the notes after them.", "structure": {"cell": {"a": 5.929, "c": 10.691}, "sites": [["Ag", "2a", 0, 0, 0], ["Ag", "2c", 0, 0.5, 0.25], ["In", "2b", 0, 0, 0.5], ["B", "2d", 0, 0.5, 0.75], ["Se", "8g", 0.2073, 0.2938, 0.8573]], "relaxed_in": "r²SCAN", "starting_structure": "a calculated one, made by putting other elements into a structure from the Materials Project or the Crystallography Open Database and relaxing it with the learned potential PET-OMat"}, "values": {"formation_energy_with_its_atom_put_in_its_element_eV": 0.47, "the_same_with_no_atom_moved_eV": 0.72, "element_as": "fcc Ag (space group Fm-3m)", "change_of_net_moment_muB": null}, "ground_state": {"method": "r²SCAN", "program": "dft", "energy_above_hull_meV_per_atom": 32, "magnetic_order": "none"}, "notes_on_the_results": {"notes": ["Of the sites that DFT relaxed, the cheapest is Ag2.", "Relaxing moves the nearest atoms: 4 Se by 0.12 Å inwards.", "It has no moment in this cell, where both spins share an odd number of electrons equally, though a lone vacancy would have at least one unpaired. The crystal's gap in r²SCAN is 0.94 eV, and the vacancy leaves 1.0 holes in the valence band or near it. Electrons or holes crowd the band of so small a cell, and an estimate of that, 0.13 eV, has been taken off the energy. Even so, the vacancy's energy can lie 0.5 eV from a lone one's.", "A learned potential (PET-OMat) gave DFT its first guesses, and found no other low minimum by pushing the atoms around this vacancy. Also relaxed: Ag1, at the same energy (its largest move is Se's 0.25 Å)."]}, "run_times": {"this_property": ["The learned potential PET-OMat, relaxations of a supercell with a vacancy (63 atoms, 2 defect positions): 52 s on 16 vCPUs (AMD EPYC).", "r²SCAN relaxation in a fixed cell, 3 runs (2×2×2 k-mesh, 5 steps): from 28 s (63 atoms) to 35 s (64 atoms) on 16 vCPUs (AMD EPYC), summing to 95 s.", "r²SCAN single point, 8 runs (63 atoms): from 18 s (2×2×2 k-mesh) to 52 s (32 k-points) on 16 vCPUs (AMD EPYC), summing to 4.4 min.", "r²SCAN single point (8 atoms, 4×4×4 k-mesh): 7 s on 4 vCPUs (AMD EPYC).", "Together these used 1.8 vCPU-hours.", "Its runs, timed or not, include those on the perfect crystal, but not any shared ones behind its element's energy."]}}